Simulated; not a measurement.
{"formula": "Rb2KPdO2", "space_group": "Pnnm", "property": "effective masses", "method": {"name": "r²SCAN+rVV10 without spin–orbit coupling or phonons, as the bare bands' conductivity masses, averaged over each edge's carriers at 300 K", "program": "The DFT code and BoltzTraP2 26.3.1"}, "notes": ["A carrier's mass is the harmonic mean over directions.", "The distance to the next band is the least at one k-point, among the states within 0.1 eV of the edge.", "The masses are averaged over magnetic domains.", "The moments are held in their order, which a real crystal may have lost at 300 K. Another order, even of nearly the same energy, can halve or double a heavy mass.", "Values are capped at 50 mₑ. A heavier mass is only rough, and the interpolation's noise can make it far too light.", "The remaining notes are on the crystal's structure and ground state.", "Without a U, the gap in r²SCAN+rVV10 of a compound with moments on an open d shell can be several times too narrow.", "r²SCAN+rVV10 can choose the wrong magnetic order, or give one to a crystal that really has none."], "caution": "Some of these results are doubtful; see the notes after them.", "structure": {"cell": {"a": 5.994, "b": 10.816, "c": 4.311}, "sites": [["Rb", "4g", 0.3793, 0.2393, 0], ["K", "2a", 0, 0, 0], ["Pd", "2c", 0, 0.5, 0], ["O", "4g", 0.2644, 0.6045, 0]], "relaxed_in": "r²SCAN+rVV10", "starting_structure": "a calculated one from the Alexandria database"}, "values": {"electron_mass_mₑ": 34, "electron_masses_by_direction_mₑ": {"along a": 19, "along c": 30, "along b": "over 50"}, "electron_density_of_states_mass_mₑ": 18, "effective_density_of_conduction_states_at_300_K_per_cm3": 2e+21, "distance_to_the_next_conduction_band_of_its_spin_eV": 0.0, "hole_mass_mₑ": 11, "hole_masses_by_direction_mₑ": {"along a": 7.4, "along c": 12, "along b": 17}, "hole_density_of_states_mass_mₑ": 11, "effective_density_of_valence_states_at_300_K_per_cm3": 9.6e+20, "distance_to_the_next_valence_band_of_its_spin_eV": 0.0}, "ground_state": {"method": "r²SCAN+rVV10", "program": "dft", "energy_above_hull_meV_per_atom": 85, "magnetic_order": "antiferromagnetic"}, "notes_on_the_results": {"notes": ["Electrons: 18.9 mₑ along a, 30.2 along c and 300 along b, with a harmonic mean of 33.5. Their density-of-states mass, with all bands and valleys, is 18.3 mₑ. Two bands of one spin meet at the edge, to within 5 meV.", "The gap of these bands, 0.31 eV, is well under HSE06's, 1.83, but HSE06 can overstate the gaps of such compounds, so either may be the nearer.", "The real crystal may be a metal, without these band edges.", "The magnetic cell is twice as large as the crystal's primitive cell. That folds the bands, so the next band can be the same one, brought from another wavevector.", "The remaining notes are on the crystal's structure and ground state.", "A non-collinear magnetic order, of which none was calculated, is likely to be lower."], "on_the_method": {"known_error": "We have no test on magnets or on bands as narrow as its electrons' and holes', whose masses depend strongly on the functional, and whose real carriers often hop as small polarons."}}, "run_times": {"this_property": ["r²SCAN+rVV10 single point with band energies, 6 runs (24 atoms, 96 k-points, spin-polarised): from 65 s (bands at 12 k-points) to 4.8 min (bands at 320 k-points) on 16 vCPUs (Intel Xeon), summing to 16 min.", "BoltzTraP2, band interpolation and Boltzmann transport (24 atoms, 12 bands, 213 irreducible k-points): 4 s on 4 vCPUs (AMD EPYC).", "Together these used 4.2 vCPU-hours."]}}